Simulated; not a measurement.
{"formula": "RaGdFe2O5", "space_group": "P4/mmm", "property": "band gap", "method": {"name": "HSE06, without phonons or spin–orbit coupling, but for the values that name the coupling", "program": "dft", "known_error": "In our tests on 44 magnetic insulators of 3d metals, HSE06 missed the measured gap, mostly an edge of absorption, by 0.7 eV on average, and was usually too wide."}, "notes": ["Whether the gap is direct is judged in the zone of the magnetic cell, which is twice as large as the crystal's primitive cell and folds its bands.", "That is with the moments along c, and is only an estimate, since a magnet's band edges may be other states in the two methods.", "The remaining notes are on the crystal's structure and ground state.", "Nearly all the compounds of Ra from which the hull is built are copies of like elements' compounds, so a missing competing phase is likelier than usual.", "r²SCAN+U can choose the wrong magnetic order, or give one to a crystal that really has none."], "caution": "The crystal's structure or ground state is in some doubt; see the notes after the results.", "structure": {"cell": {"a": 3.974, "c": 7.57}, "sites": [["Ra", "1a", 0, 0, 0], ["Gd", "1b", 0, 0, 0.5], ["Fe", "2h", 0.5, 0.5, 0.2713], ["O", "1c", 0.5, 0.5, 0], ["O", "4i", 0, 0.5, 0.3108]], "relaxed_in": "r²SCAN+U (U = 2.5 eV on Fe)", "starting_structure": "a guess, made by putting other elements into another crystal's structure, with its cell estimated from like compounds, by learned potentials and a fit to DFT's volumes"}, "values": {"band_gap_eV": 1.49, "gap_type": "indirect, but nearly direct", "least_direct_gap_eV": 1.52, "band_gap_with_spin_orbit_eV": 1.49, "sizes_of_the_largest_moments_within_atomic_spheres_μB": {"Gd": 6.92, "Fe": 3.76}}, "ground_state": {"method": "r²SCAN+U", "program": "dft", "energy_above_hull_meV_per_atom": 24, "band_gap_eV": 0.89, "band_gap_with_spin_orbit_eV": 0.89, "magnetic_order": "antiferromagnetic"}, "notes_on_the_results": {"notes": ["Spin–orbit coupling doesn't change the gap in r²SCAN+U on this structure, and so is taken not to change HSE06's.", "The remaining notes are on the crystal's structure and ground state.", "The lowest calculated mixture of competing phases rests on the fitted energy of Fe, with which that metal's compounds are usually off by 0.1 eV for each of its atoms, and seldom by over 0.3. Alloys and other metal-rich compounds of Fe are left out in r²SCAN+U, and one of them might lower the mixture."]}, "run_times": {"this_property": ["HSE06 single point with band energies (18 atoms, 32 k-points, bands at 8 k-points, spin-polarised): 62 s on 32 vCPUs (Intel Xeon)."]}}